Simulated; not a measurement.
{"formula": "Sc2RuIn", "space_group": "P4/mmm", "property": "core-level shift in X-ray photoemission", "of": {"line": "Ru 3d", "reference": "ruthenium, in space group 194"}, "method": {"name": "r²SCAN without spin–orbit coupling, with a core electron lifted to the Fermi level on one atom in a supercell of 32 atoms, and the valence electrons relaxed (ΔSCF). Our own script subtracts the reference crystal's result", "program": "VASP 6.6.1", "known_error": "In our tests on 43 lines of metals it missed the measured shifts by 0.3 eV on average, and Pd's and Pt's in intermetallics were about 0.6 too high."}, "notes": ["A positive shift is a higher binding energy than the reference's. The initial-state part is from the level's depth in the ground state, and the screening part is positive where the hole is screened less well than in the reference. Satellites, vibrations and surfaces are left out.", "The level's depth is from the crystal's own cell, and the screening part from two runs of the supercell with the same settings, with the hole and without. There the hole's atom is a species of its own, and the others may have softer PAW files.", "The reference was calculated at its measured structure."], "structure": {"cell": {"a": 3.297, "c": 7.113}, "sites": [["Sc", "2g", 0, 0, 0.2117], ["Ru", "1c", 0.5, 0.5, 0], ["In", "1d", 0.5, 0.5, 0.5]], "relaxed_in": "r²SCAN", "starting_structure": "a measured one from the Crystallography Open Database"}, "values": {"binding_energy_from_the_fermi_level_eV": 279.29, "binding_energy_shift_eV": -0.71, "initial_state_part_eV": -0.96, "screening_part_eV": 0.25, "counted_from": "the Fermi level", "reference_counted_from": "the Fermi level"}, "ground_state": {"method": "r²SCAN", "program": "our DFT code", "energy_above_hull_meV_per_atom": 0, "magnetic_order": "none"}, "run_times": {"this_property": ["VASP, r²SCAN ground state with its core levels, 2 runs: 35 s (2 atoms, 9,216 k-points) and 1.8 min (4 atoms, 2,700 k-points) on 16 vCPUs (AMD EPYC).", "VASP, r²SCAN ΔSCF core-level binding energy from a ground state and a core-hole run, 2 runs: 2.8 min (32 atoms, 75 k-points) and 7.2 min (36 atoms, 4×4×4 k-mesh) on 16 vCPUs (AMD EPYC).", "Together these used 3.3 vCPU-hours.", "Its runs, timed or not, include those on its reference."]}}